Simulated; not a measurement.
{"compound": "Ga2(C5H10N)2H4", "formula": "C10H24Ga2N2", "g_per_mol": 311.8, "ligands_with_charges_guessed_from_their_bond_lengths": {"C5H10N": "C1CC[N-]CC1, bound by 1 N to 2 metal atoms", "H": "[H-], bound by 1 H"}, "crystal": "The start is a measured structure (at 150 K, Tang et al., 2003, doi:10.1039/b209669m; COD 7012290). As it's used here, it's in P2_1/c and is made of molecules, with 2 C10H24Ga2N2 in a primitive cell.", "method": "Plane-wave PAW DFT in VASP 6.6.1, at 520 eV, without spin–orbit coupling. rev-vdW-DF2 relaxed the crystal, with its cell and in its starting symmetry unless a mode at Γ proved clearly unstable, and the free molecule. r²SCAN-D4, r²SCAN+rVV10 and, in all but the dearest crystals, PBE0-D4 are single points on those structures. The compound is taken to stay this crystal and to evaporate whole: melting, other crystal forms, the loss of a ligand and decomposition weren't calculated, so a value doesn't show that it can be sublimed. Each molecule is in a cube that keeps it over 9 Å from its images, with a dipole correction. The crystal's k-mesh is 3×2×2 for its energies, in a primitive cell of 6.0×8.7×12.9 Å. PBE0's exact exchange is cut off at 7 Å in both phases. No other size of molecule was tried in the vapour. Every method shares rev-vdW-DF2's harmonic vibrations. The crystal has no thermal expansion or disorder, which overstates the entropy of sublimation and the pressure. The gas is ideal, with one conformer and any mirror image. Above its melting point the real pressure is the liquid's, which is lower. The vibrations come from finite differences, of 0.015 Å in the gas and 0.015 Å in the crystal, in a cell of 152 atoms at one k-point, with Phonopy and no dipole–dipole correction. Imaginary modes count as real, and none as under 8 cm⁻¹.", "known_errors": ["In a check against measurements, rev-vdW-DF2 met our marks for enthalpies and temperatures, but missed our mark for changes between like compounds. They're mostly halides, carbonyls, cyclopentadienyls and β-diketonates, with no amide or alkoxide. Some vibrations, single points and gases' shapes were redone after its first scores.", "On 69 measured crystals the enthalpy's mean error was 13% in rev-vdW-DF2, 13% in r²SCAN-D4, 19% in r²SCAN+rVV10 and 11% in PBE0-D4, with biases of +8%, +3%, +17% and +3%. Part of that is the measurements', as two of one compound differ by 13% on average, in the 39 that have several. In rev-vdW-DF2 the change between 92 like pairs was off by 14 kJ/mol (81% of its mean size), with the right sign in 40 of the 53 changes of 10 kJ/mol or more.", "On 29, the kelvins at which a measured pressure is reached were off by 8%, 12%, 8% and 12%, in that order of methods, and the pressures by a mean 1.0, 1.6, 1.0 and 1.7 powers of ten. For the 16 metal-organics, hypothetical packings included, log10 of the calculated pressure over the measured one averaged +1.2, +1.9, +0.1 and +2.4, and 9 M(acac)3's entropies of sublimation were 12 to 20% too high, which r²SCAN+rVV10's high enthalpies offset.", "Hypothetical packings were off by 24% in 25 enthalpies and 15% in 6 temperatures, in rev-vdW-DF2. The worst temperature, ZrBr4's, was off by -44%.", "A second DFT program, our DFT code, repeated 44 early crystals' static energies on the same structures. It differed by a mean 1.5% in r²SCAN+rVV10, but was always lower in rev-vdW-DF2: by 4 to 7% for compounds with carbon, and by up to 18% for halides.", "In small crystals, 680 eV (six tested) or finer grids (five) moved the static energies by 0.6% at most. Another 3 Å on the least vacuum and the mesh's least repeat (eleven) moved them by up to 0.3%, or 2% in SbI3. A larger cell for the vibrations moved six crystals' entropies by up to 1.6%, and their lowest optical modes by up to 7%, but in 39 whose first cell had forces of over 0.04 eV/Å it moved the entropy by up to 6%, and in 17 of those a low mode by 10 to 58%. ", "For a random 30 early molecules of over 35 atoms, a longer search of the gas's shapes, from another seed, gained at most 0.6 kJ/mol (0.3% of the static energy). "], "spin": {"net_unpaired_electrons": "0", "about": "No other spin of the crystal's own molecule was calculated. The monomer's spin was chosen separately."}, "sublimation": [{"change": "Ga2(C5H10N)2H4, crystal → Ga2(C5H10N)2H4, gas", "static_energy_kJ_per_mol": {"rev-vdW-DF2": 102.4, "r²SCAN-D4": 96.1, "r²SCAN+rVV10": 104.5, "PBE0-D4": 101.9, "range": "8.4 kJ/mol, 8% of their mean size"}, "enthalpy_at_298_K_kJ_per_mol": {"rev-vdW-DF2": 97.9, "r²SCAN-D4": 91.6, "r²SCAN+rVV10": 100.0, "PBE0-D4": 97.5, "range": "8.4 kJ/mol, 9% of their mean size"}, "entropy_at_298_K_and_1_bar_J_per_mol_K": 208, "zero_point_change_kJ_per_mol": -2.4}, {"change": "1/2 Ga2(C5H10N)2H4, crystal → GaC5H12N (the monomer), gas", "static_energy_kJ_per_mol": {"rev-vdW-DF2": 141.3, "r²SCAN-D4": 149.7, "r²SCAN+rVV10": 156.4, "PBE0-D4": 152.4, "range": "15.1 kJ/mol, 10% of their mean size"}, "enthalpy_at_298_K_kJ_per_mol": {"rev-vdW-DF2": 135.3, "r²SCAN-D4": 143.7, "r²SCAN+rVV10": 150.4, "PBE0-D4": 146.5, "range": "15.1 kJ/mol, 10% of their mean size"}, "entropy_at_298_K_and_1_bar_J_per_mol_K": 204, "zero_point_change_kJ_per_mol": -5.5}], "vapour_pressure_over_the_crystal": {"°C": [25, 50, 100, 150], "log10_Pa": {"rev-vdW-DF2": [0.0], "r²SCAN-D4": [-0.2, 1.1, 3.0, 4.5], "r²SCAN+rVV10": [-1.7, -0.3, 1.9, 3.5], "PBE0-D4": [-1.2, 0.1, 3.8]}, "K_at_which_it_is_133_Pa_(1_Torr)": {"rev-vdW-DF2": 372, "r²SCAN-D4": 348, "r²SCAN+rVV10": 381, "PBE0-D4": 371, "range": "33 K, 9% of their mean size"}, "share_of_the_molecules_there": {"Ga2(C5H10N)2H4": {"rev-vdW-DF2": 1.0, "r²SCAN-D4": 1.0, "r²SCAN+rVV10": 1.0, "PBE0-D4": 1.0}, "GaC5H12N (the monomer)": {"rev-vdW-DF2": 3.6e-06, "r²SCAN-D4": 1e-08, "r²SCAN+rVV10": 7.9e-08, "PBE0-D4": 7.9e-08}}}, "parts_of_the_first_static_energy_kJ_per_mol": {"parting_the_rigid_molecules_in_rev-vdW-DF2": 103.4, "their_relaxing_in_the_gas_in_rev-vdW-DF2": -1.0, "the_D4_term_of_r²SCAN-D4": 64.5, "the_D4_term_of_PBE0-D4": 105.9}, "in_rev-vdW-DF2": {"mean_bonds_Å": {"measured": {"Ga–N": 2.009}, "relaxed_crystal": {"Ga–N": 2.027}, "gas": {"Ga–N": 2.033}}, "crystal": {"density_g_per_cm3": 1.535, "short_contacts_between_molecules_Å": {"H···H": 2.32, "C···H": 3.0, "C···C": 3.64, "Ga···C": 3.87}, "lowest_optical_modes_at_Γ_cm-1": "31 33 37 38 38 52 54 57 59 66 71 89", "space_group": "P2_1/c", "hall_symbol": "-P 2ybc", "cell_Å_and_degrees": [8.715, 6.026, 12.864, 90.0, 93.476, 90.0], "fractional_sites": "Ga 0.1254 0.5815 0.0690; N 0.8972 0.5276 0.0800; C 0.6012 0.5045 0.1785; C 0.6349 0.6852 0.0993; C 0.6966 0.2971 0.1591; C 0.8075 0.7315 0.1000; C 0.8670 0.3549 0.1586; H 0.6313 0.5671 0.2581; H 0.4776 0.4638 0.1745; H 0.5938 0.6320 0.0201; H 0.5732 0.8400 0.1159; H 0.6587 0.2227 0.0831; H 0.6800 0.1702 0.2192; H 0.8324 0.8565 0.0407; H 0.8471 0.7996 0.1772; H 0.9070 0.4170 0.2369; H 0.9363 0.2070 0.1425; H 0.1588 0.8374 0.0730; H 0.2140 0.4032 0.1382"}, "gas": {"Ga2(C5H10N)2H4": {"search": "The learned potential OrbMol-v2 relaxed 8 shaken starts, with any groups turned, and no other isomer tried. DFT relaxed the shape that it has in the crystal's start, and the potential's lowest. They ended within 0.3 kJ/mol.", "ligand_atoms_at_bonding_distance": "Ga has 2 H and 2 N (×2)", "dipole_D": 0.0, "symmetry_within_0.3_Å": {"symmetry_number": 2}, "lowest_modes_cm-1": "12 68 100 105 130 168 173 186 211 214 234 238", "structure_Å": "Ga 0.095 0.658 1.297; Ga -0.095 -0.658 -1.297; N -0.713 1.112 -0.514; N 0.713 -1.112 0.514; C -2.153 2.723 -2.520; C 2.153 -2.723 2.520; C -0.630 2.574 -2.542; C -2.794 1.509 -1.843; C 0.630 -2.574 2.542; C 2.794 -1.509 1.843; C -0.091 2.306 -1.137; C -2.187 1.275 -0.461; C 0.091 -2.306 1.137; C 2.187 -1.275 0.461; H -2.421 3.637 -1.957; H -2.546 2.852 -3.541; H 2.421 -3.637 1.957; H 2.546 -2.852 3.541; H -0.345 1.734 -3.201; H -0.151 3.479 -2.951; H -2.635 0.607 -2.462; H -3.885 1.642 -1.745; H 0.345 -1.734 3.201; H 0.151 -3.479 2.951; H 2.635 -0.607 2.462; H 3.885 -1.642 1.745; H 1.000 2.159 -1.160; H -0.285 3.190 -0.494; H -2.430 2.135 0.198; H -2.620 0.378 0.009; H -1.000 -2.159 1.160; H 0.285 -3.190 0.494; H 2.430 -2.135 -0.198; H 2.620 -0.378 -0.009; H 1.330 1.589 1.531; H -1.073 0.406 2.306; H -1.330 -1.589 -1.531; H 1.073 -0.406 -2.306"}, "GaC5H12N (the monomer)": {"search": "The learned potential OrbMol-v2 relaxed 24 shaken starts, with its groups turned and its ligands swung about the metal. DFT relaxed the shape that it has in the crystal's start, and the potential's lowest. They ended within 0.3 kJ/mol.", "net_unpaired_electrons": 0, "ligand_atoms_at_bonding_distance": "Ga has 2 H and 1 N", "dipole_D": 1.1, "symmetry_within_0.3_Å": {"symmetry_number": 1}, "lowest_modes_cm-1": "72 160 248 263 305 323 415 446 497 499 551 616", "structure_Å": "Ga -0.617 1.192 1.051; N 0.145 0.225 -0.294; C -0.595 -0.293 -1.440; C 1.545 -0.187 -0.303; C -0.538 -1.824 -1.507; C 1.686 -1.714 -0.325; C 0.916 -2.306 -1.509; H -2.131 1.485 0.878; H 0.346 1.607 2.194; H -1.639 0.055 -1.385; H -0.160 0.119 -2.377; H 2.047 0.228 -1.205; H 2.054 0.238 0.577; H -1.067 -2.236 -0.628; H -1.068 -2.178 -2.407; H 1.285 -2.120 0.622; H 2.753 -1.989 -0.376; H 1.400 -1.985 -2.451; H 0.961 -3.408 -1.492"}}}, "doubts": ["Some of these results are doubtful; see the notes after them."], "notes_on_the_results": {"doubts": ["Free Ga2(C5H10N)2H4 has 1 mode under 15 cm⁻¹ in size. Unless it's only a group's turning, such a mode swings too far in the harmonic model, and each may overstate the pressure two to four times."]}, "run_times": ["r²SCAN single point on a molecule, to choose its spin, in VASP, 2 runs (19 to 38 atoms): 49 to 57 s each on 16 vCPUs (AMD EPYC, Intel Xeon).", "rev-vdW-DF2 relaxation of a crystal and its cell in VASP (76 atoms): 749 s on 16 vCPUs (AMD EPYC).", "rev-vdW-DF2 force constants of a crystal by finite differences in VASP (152 atoms): 5,969 s on 16 vCPUs (AMD EPYC).", "phonons and free energies from the force constants, in Phonopy (76 atoms): 5 s on 4 vCPUs (AMD EPYC).", "single points on a crystal, up to r²SCAN+rVV10, in VASP (76 atoms): 267 s on 16 vCPUs (Intel Xeon).", "single points on a crystal, up to PBE0, in VASP (76 atoms): 2,737 s on 16 vCPUs (AMD EPYC).", "rev-vdW-DF2 single point on a molecule in its crystal's shape, in VASP (38 atoms): 98 s on 16 vCPUs (AMD EPYC).", "a search of a molecule's shapes, with the learned potential OrbMol-v2, 2 runs (19 to 38 atoms): 23 to 25 s each on 8 vCPUs (AMD EPYC, Intel Xeon).", "rev-vdW-DF2 relaxation of a molecule in VASP, 4 runs (19 to 38 atoms): 185 to 323 s each on 16 vCPUs (AMD EPYC).", "rev-vdW-DF2 force constants of a molecule by finite differences in VASP, 3 runs (19 to 38 atoms): 1,487 to 1,698 s each on 16 vCPUs (AMD EPYC).", "single points on a molecule, up to r²SCAN+rVV10, in VASP, 2 runs (19 to 38 atoms): 189 to 334 s each on 16 vCPUs (AMD EPYC, Intel Xeon).", "single points on a molecule, up to PBE0, in VASP, 2 runs (19 to 38 atoms): 102 to 139 s each on 16 vCPUs (AMD EPYC)."]}